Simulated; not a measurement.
{"formula": "TlCaRhF6", "space_group": "Imma", "property": "refractive index and optical absorption", "method": {"name": "r²SCAN by independent particles, moved to HSE06's gap, without excitons, local fields, phonons or spin–orbit coupling", "program": "dft"}, "notes": ["If this gap lies between the filled and the empty d levels of Rh, excitations within that shell can absorb light far below it.", "The onsets share the error of HSE06's gap. In our tests on 13 compounds of Ru, Rh or Os without moments, to which it gave under 2.3 eV, HSE06's gap was always wider than the measured one, by 0.35 eV on average.", "In our tests on five halides of Tl or Pb, HSE06's gap with the coupling was 0.4 to 1.0 eV narrower than the measured one.", "Coordinates of k are in the reciprocal axes of the conventional cell.", "The remaining notes are on the crystal's structure and ground state.", "In our tests on compounds of Rh, Ir, Pd, Pt or Au with oxygen or a halogen, the gap in r²SCAN was typically 30 to 50% narrower than HSE06's, which may itself be too wide."], "caution": "Some of these results are doubtful; see the notes after them.", "structure": {"cell": {"a": 7.422, "b": 7.699, "c": 11.334}, "sites": [["Tl", "4e", 0, 0.25, 0.6818], ["Ca", "4a", 0, 0, 0], ["Rh", "4c", 0.25, 0.25, 0.25], ["F", "4e", 0, 0.25, 0.3126], ["F", "4e", 0, 0.25, 0.904], ["F", "16j", 0.2094, 0.0614, 0.1352]], "relaxed_in": "r²SCAN", "starting_structure": "a calculated one from the Alexandria database"}, "values": {"refractive_index_at_long_wavelengths": 1.61, "electronic_permittivity": 2.6, "refractive_index_at_589_nm": 1.64, "refractive_index_at_589_nm_by_polarisation": {"along a": 1.71, "along b": 1.61, "along c": 1.61}, "birefringence_at_long_wavelengths": 0.071, "birefringence_at_589_nm": 0.099, "abbe_number": 29, "onset_of_direct_absorption_at_1_per_μm_eV": 3.83, "onset_above_band_gap_eV": 0.31, "onset_of_direct_absorption_at_10_per_μm_eV": 4.08, "direct_absorption_at_589_nm_per_μm": 0, "efficiency_of_an_ideal_solar_cell_0.5_μm_thick_by_direct_absorption_percent": 0.2}, "ground_state": {"method": "r²SCAN", "program": "dft", "energy_above_hull_meV_per_atom": 65, "magnetic_order": "none"}, "notes_on_the_results": {"notes": ["The shift to HSE06's gap, of 1.84 eV, is probably set by d or f levels. It would then be false for the other transitions, and this spectrum far from the real one.", "Every transition is moved up by 1.84 eV, which makes the least direct gap 3.55 eV, as in HSE06. The band gap in HSE06 is 3.52 eV, and without phonons nothing is absorbed between the two.", "The transition across r²SCAN's least direct gap, at the zone-boundary point k = (0, 0.5, 0.5), is forbidden or nearly so: its Kane energy 2|p|²/m is under 0.01 eV. No transition at that point up to 3.0 eV higher has a mean Kane energy of 1 eV.", "Some polarisation reaches 1 per μm at 3.80 eV, and at 4.74 eV all of them do, a spread of 0.94 eV. By axis, it is first reached at 3.80 eV along a, 4.74 eV along b and 4.73 eV along c.", "Up to 11 eV, the mean ε₂, smoothed by 0.1 eV, has peaks of 1.1 at 4.2 eV and 5.7 at 9.2 eV.", "The shift exceeds the gap that it corrects, so the strength of the absorption near the edge is uncertain. If p, d or f levels of Tl form a band edge, spin–orbit coupling mixes them, which can brighten a weak or forbidden transition, though not one that parity forbids, and can shrink the spread between polarisations."], "on_the_method": {"known_error": "In our test on pyrite, in which so large a shift was set by d levels, this method put the edge of absorption over 1 eV too high."}}, "run_times": {"this_property": ["HSE06 single point with band energies (18 atoms, 3×3×3 k-mesh, bands at 6 k-points): 47 s on 16 vCPUs (Intel Xeon).", "r²SCAN single point with independent-particle optics (18 atoms, 48 k-points, 167 bands, k·p interpolation between the k-points): 2.8 min on 4 vCPUs (Intel Xeon).", "r²SCAN single point with independent-particle optics (18 atoms, 48 k-points, 1 k-point for the optics, 48 empty bands): 23 s on 4 vCPUs (Intel Xeon).", "Together these used 25 vCPU-minutes."]}}